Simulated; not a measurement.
{"formula": "Mg2AgGe2", "space_group": "P4/mbm", "property": "plasma frequency and Fermi velocity", "method": {"name": "r²SCAN", "program": "The DFT code and BoltzTraP2 26.3.1", "known_error": "In our tests on 28 metals, its plasma frequencies missed the measured ones by 13% in the median and were mostly too high, most of all in the magnets Fe and FeSn, at 1.7 and 2.6 times the measured."}, "notes": ["BoltzTraP2 interpolated the bands from 120 irreducible k-points. The sums over the Fermi surface are at 300 K, without spin–orbit coupling. The plasma frequency is Drude's, unscreened. All electrons are taken to have one mean free path λ, which isn't calculated. Correlations that make electrons heavier are left out."], "values": {"plasma_frequency_eV": 5.31, "rms_fermi_velocity_1e5_m_per_s": 8.52, "resistivity_times_mean_free_path_1e-16_ohm_m2": 16.0, "lowest_plasma_frequency_eV": 4.46, "highest_plasma_frequency_eV": 6.68, "resistivity_times_mean_free_path_along_best_axis_1e-16_ohm_m2": 10.8, "resistivity_times_mean_free_path_along_worst_axis_1e-16_ohm_m2": 21.3}, "structure": {"cell": {"a": 6.913, "c": 4.001}, "sites": [["Mg", "4g", 0.175, 0.675, 0], ["Ag", "2b", 0, 0, 0.5], ["Ge", "4h", 0.3726, 0.8726, 0.5]], "relaxed_in": "r²SCAN", "starting_structure": "a calculated one from the Alexandria database"}, "ground_state": {"method": "r²SCAN", "program": "dft", "energy_above_hull_meV_per_atom": 130, "magnetic_order": "none"}, "notes_on_the_results": {"notes": ["The plasma frequency is 4.46 eV in the ab plane and 6.68 along c, with a root mean square of 5.31. On their own k-mesh, these sums have 0.28 states per eV and atom at the Fermi level.", "The resistivity times λ is 21.3 × 10⁻¹⁶ Ω m² in the ab plane and 10.8 along c, with a harmonic mean of 16.0."]}, "run_times": {"this_property": ["r²SCAN single point with band energies (10 atoms, 224 k-points, bands at 54 k-points): 14 s on 4 vCPUs (AMD EPYC).", "r²SCAN single point with band energies, 2 runs (10 atoms, 224 k-points): 6 s (bands at 120 k-points) and 11 s (bands at 320 k-points) on 16 vCPUs (AMD EPYC).", "BoltzTraP2, band interpolation and Boltzmann transport, 2 runs (10 atoms, 6 bands): 12 s (54 irreducible k-points) and 15 s (120 irreducible k-points) on 4 vCPUs (AMD EPYC).", "Together these used 7.3 vCPU-minutes."]}}